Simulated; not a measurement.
{"property": "capture of carriers at a defect's level", "host": "β-Si₃N₄", "formula": "Si3N4", "space_group": "P6_3/m", "defect": "Si on a site of N next to an interstitial O", "symbol": "Si_N–O_i", "level": "(0/-1)", "lies_on": "site 2 of N's 2 kinds (3 Si at a mean 1.74 Å in the crystal)", "method": "Every value is calculated by DFT, and not measured, in our plane-wave PAW DFT code. Each is under its method's name: the screened hybrid HSE06; DD-r²SCAN, which is r²SCAN with a share of 1/ε∞ = 0.248 of unscreened exact exchange; the middle-range hybrid HISS; or plain r²SCAN, whose gap is too narrow. The cell has 168 sites, on r²SCAN's lattice, with one mean-value k-point and smooth cutoffs centred on 510 eV (HSE06 and HISS) and 540 eV (DD-r²SCAN and r²SCAN). Each charge's start came from a search of many sites, shapes and spins in r²SCAN and HSE06, on an earlier build. HSE06 relaxed those starts. To find two states that a downhill path joins, one charge's structure is then given the other charge and relaxed. Each method relaxed both states at those spins, and followed each along the line through the minima, with closed shells kept unpolarised. Lower electronic states were searched for at both minima's structures, and not at the other points. The points take a looser SCF tolerance than the default, which moved a test's energy by under 0.2 meV. Where the carrier leaves its orbital on the defect, the difference of the two curves is extended as a straight line. Levels have Kumagai and Oba's correction (Phys. Rev. B 89, 195205), and count from that method's own band edges. The ions beyond the cell are added, as a second vibration that a point charge displaces, to the relaxation energies, Huang–Rhys factors, light, barriers and cross-sections. Cross-sections follow Alkauskas, Yan and Van de Walle (Phys. Rev. B 90, 075202), on each method's anharmonic curves. All take HSE06's electron–phonon coupling with the bands within 26 meV of the edge, uncorrected for the cell's charge, and a point charge's Sommerfeld factor at HSE06's harmonic mean mass. That analysis is by our own code. There is no spin–orbit coupling, dispersion term, vibrational entropy or narrowing of the gap by vibrations.", "lab_check": {"result": "This kind missed most of the marks that were set before it was compared with measurements. Only its levels passed. The figures are HSE06's, mostly for Si, Ge and GaN, and no gate oxide or silicon nitride was checked.", "levels": "Passed in HSE06 and DD-r²SCAN, and missed in the other two. 55 of 57 were found, and missed by 0.13 eV on average (10% of the gap), and by up to 0.67. DD-r²SCAN's missed by 0.13, HISS's by 0.18 and r²SCAN's by 0.28. Differences within a host missed by 0.14 eV, which is 90% of their mean size, though those over 0.2 eV had the right sign in 93% of pairs. The only three in oxides (Ga₂O₃ and ZnO) were all about 0.4 eV too shallow (34 to 71% of their depth). HSE06's gaps of GaN and AlN are 8% too narrow, and the other hybrids' 5 to 16% too wide. Oxides' gaps may be further off.", "relaxation_energies": "Missed. 20 were too large by 0.17 eV on average (53% of the measured mean), as an offset and not a factor, and the other hybrids' were larger still. In GaN about 0.07 eV of that comes from how the measured ones are defined. Changes within a host were good to 28%, and those over 0.1 eV had the right sign in 96% of pairs. Ten phonon energies were 37% too low, largely as they leave out the ions beyond the cell.", "light": "Missed. All 16 energies were too low, by 0.45 eV on average (17%; DD-r²SCAN's missed by 12% and HISS's by 11%) and by up to 1.3 in ZnO, though changes over 0.2 eV within a host all had the right sign. Ten widths in GaN were within 11% on average, but their order was unreliable.", "cross_sections": "Missed badly. 30 of 44 got a value. The 16 that release under three times their relaxation energy were off by a median factor of 10, and by up to 10⁵. The other 14 were off by a median factor of about 6,000, and by up to 10¹⁰ or more, nearly all too low, as were all 7 at attractive centres.", "barriers": "Missed. The cross-sections' own had a value for only 11, which missed by 0.02 eV on average, or as much as their size. Of the 16 classical barriers on the curves, 8 were under 0.1 eV, and the rest were 0.12 to 2.3 eV. So a high barrier or a small cross-section here doesn't show that the real capture is slow."}, "known_error": "A random sample, of 69 levels of 25 defects, was repeated in HSE06 in a cell about twice as large, at one k-point. In gaps over 2 eV the levels moved by 0.3% of the gap on average, the relaxation energies by 1.5% of their mean and the barriers by 5% of theirs. In narrower gaps those were 1.3%, 7% and 27%, the last mostly in a few cases. Cross-sections typically moved under twofold, but at worst by over 10⁵ (in Ge). By the later, fuller set of those repeats, about one in nine distances between the minima, and one in seven Huang–Rhys factors, moved by 10% or more. Searching 26 crossings in all coordinates changed their barriers by about 20% of their mean, and lowered 5 by over 0.1 eV. In a small cell, VASP's HSE06 repeated 172 sums of the two relaxation energies to 0.3% of their mean in the wider gaps, and to 0.5% in the narrower. In one more it ended in another electronic state, and was 55% higher. A barrier that rests on an extended curve is rough. Searching 61 defects again, with three times the random moves, found a lower state at 7 of their 183 stable charges (4%).", "definitions": "Q is the mass-weighted distance along the straight line from the higher charge's minimum (x = 0) to the lower's (x = 1). A charge's relaxation energy is its energy at the other's structure above its own minimum. Its phonon energy is from the cell's curvature along Q about that minimum, and its Huang–Rhys factor counts the phonons in its relaxation. A barrier on the curves is the least classical energy at which the two states meet, with the carrier at its band's edge. Tunnelling or a crossing off the line can make a real activation energy far lower, and a repulsive centre's field adds to it. Marcus's is (released − λ)²/4λ, for the mean relaxation energy λ, where the two are within twofold. A capture is inverted if it releases more than the final charge's relaxation energy. Light's energies are vertical ones, between the level and that band's edge. They're given where they lie in the gap and both charges keep the carrier on the defect, and don't show that it glows. A width is at half height, for a Gaussian. It takes one vibration along the line for all those in the cell, and so is narrower than they would give wherever soft and stiff ones both take part. A cross-section is for direct capture by many phonons alone, into one final structure, and is the coefficient over √(3kT/m), with the density-of-states mass. It leaves out capture through excited or hydrogen-like states, other vibrations, Auger capture and light, so a real one can be far larger. The carrier is taken to be in its band, though many oxides trap holes by themselves. A host's atom between the sites, with an empty site beside it, has sometimes just swung aside by about 1 Å, with its bonds whole. A small v is a vacancy.", "notes_with_values_in_HSE06_unless_they_name_another_method": ["Some of these results are doubtful; see the notes after them."], "band_gap_eV": {"HSE06": 5.77, "DD-r²SCAN": 6.95, "HISS": 6.62, "r²SCAN": 4.99}, "level_above_valence_band_eV": {"HSE06": 1.7, "DD-r²SCAN": 2.21, "HISS": 2.06, "r²SCAN": 1.15}, "distance_between_the_minima_u½Å": {"HSE06": 2.73, "DD-r²SCAN": 2.79, "HISS": 2.79, "r²SCAN": 2.68}, "longest_move_of_an_atom_Å": {"HSE06": 0.37, "DD-r²SCAN": 0.38, "HISS": 0.39, "r²SCAN": 0.36}, "part_of_each_relaxation_energy_from_ions_beyond_the_cell_eV": 0.21, "states": [{"charge": 0, "net_spin_μB": 1, "structure_in_HSE06": "One O lies between the sites, with 2 Si at 1.61 to 1.87 Å. One Si lies 0.64 Å from a 3-fold site of N, with 1 O at 1.61 Å, 4 Si at 2.19 to 2.82 Å and 2 N at 2.63 to 2.64 Å. Those two atoms are 1.61 Å apart. Of the host's other atoms, these have drawn together: N–Si from 3.11 to 2.04 Å.", "relaxation_energy_eV": {"HSE06": 1.03, "DD-r²SCAN": 1.08, "HISS": 1.13, "r²SCAN": 0.87}, "phonon_energy_meV": {"HSE06": 38, "DD-r²SCAN": 38, "HISS": 39, "r²SCAN": 35}, "Huang_Rhys_factor": {"HSE06": 23.0, "DD-r²SCAN": 25.0, "HISS": 25.0, "r²SCAN": 20.0}}, {"charge": -1, "net_spin_μB": 0, "structure_in_HSE06": "One O lies between the sites, with 2 Si at 1.63 to 1.80 Å. One Si lies 0.53 Å from a 3-fold site of N, with 1 O at 1.63 Å and 4 Si at 2.13 to 2.74 Å. Those two atoms are 1.63 Å apart.", "relaxation_energy_eV": {"HSE06": 1.47, "DD-r²SCAN": 1.61, "HISS": 1.67, "r²SCAN": 1.41}, "phonon_energy_meV": {"HSE06": 45, "DD-r²SCAN": 47, "HISS": 48, "r²SCAN": 44}, "Huang_Rhys_factor": {"HSE06": 30.0, "DD-r²SCAN": 31.0, "HISS": 32.0, "r²SCAN": 29.0}}], "electron_capture": {"reaction": "Si_N–O_i(0) + e⁻ → Si_N–O_i(-1)", "centre": "neutral", "energy_released_eV": {"HSE06": 4.07, "DD-r²SCAN": 4.74, "HISS": 4.56, "r²SCAN": 3.84}, "barrier_on_the_curves_eV": {"HSE06": "over 2.5", "DD-r²SCAN": "over 2.5", "HISS": "over 2.5"}, "Marcus's_barrier_eV": {"HSE06": 1.59, "DD-r²SCAN": 2.15, "HISS": 1.79, "r²SCAN": 1.6}, "emitted_light_eV": {"HSE06": 2.6, "DD-r²SCAN": 3.14, "HISS": 2.9, "r²SCAN": 2.43}, "its_width_at_0_K_eV": {"HSE06": 0.6, "DD-r²SCAN": 0.62, "HISS": 0.63, "r²SCAN": 0.6}, "absorbed_light_that_frees_the_carrier_eV": {"HSE06": 5.1, "DD-r²SCAN": 5.82, "HISS": 5.69, "r²SCAN": 4.71}, "direct_multiphonon_cross_section_at_300_K_cm²": {"HSE06": "under 1e-24", "DD-r²SCAN": "under 1e-24", "HISS": "under 1e-24", "r²SCAN": "under 1e-24"}, "in_HSE06": {"coupling_eV_per_u½Å": 0.034, "coupling_taken_at": "Si_N–O_i(-1)", "Sommerfeld_factor_at_300_K": 1.0}}, "hole_capture": {"reaction": "Si_N–O_i(-1) + h⁺ → Si_N–O_i(0)", "centre": "attractive", "energy_released_eV": {"HSE06": 1.7, "DD-r²SCAN": 2.21, "HISS": 2.06, "r²SCAN": 1.15}, "barrier_rests_on_an_extended_curve_in": "HSE06, DD-r²SCAN, HISS and r²SCAN", "barrier_on_the_curves_eV": {"r²SCAN": 0.05}, "Marcus's_barrier_eV": {"HSE06": 0.04, "DD-r²SCAN": 0.14, "HISS": 0.08, "r²SCAN": 0.0}, "emitted_light_eV": {"HSE06": 0.66, "DD-r²SCAN": 1.13, "HISS": 0.93, "r²SCAN": 0.28}, "its_width_at_0_K_eV": {"HSE06": 0.49, "DD-r²SCAN": 0.5, "HISS": 0.52}, "absorbed_light_that_frees_the_carrier_eV": {"HSE06": 3.17, "DD-r²SCAN": 3.82, "HISS": 3.73, "r²SCAN": 2.56}, "doubts_on_the_cross_section": "An attractive centre often captures much faster through its hydrogen-like states. A value over 4.2e-14 cm² passes what s-wave scattering allows at 300 K, so it only shows that the capture is very fast.", "direct_multiphonon_cross_section_at_300_K_cm²": {"HSE06": 4.1e-15, "DD-r²SCAN": 3.8e-17, "HISS": 4.1e-16, "r²SCAN": 5.2e-14}, "its_range_among_the_hybrids_in_decades": 2.0, "in_HSE06": {"coupling_eV_per_u½Å": 0.018, "coupling_taken_at": "Si_N–O_i(0)", "Sommerfeld_factor_at_300_K": 21.0, "coefficient_at_300_K_cm³_per_s": 4.7e-08, "cross_section_cm²": {"150 K": 6.3e-15, "450 K": 3.8e-15}, "its_activation_energy_near_300_K_eV": -0.01}}, "agreement_between_methods": {"the_level_lies": {"in the gap's lower half": "HSE06, DD-r²SCAN, HISS and r²SCAN"}, "the_lower_barrier_on_the_curves_is": {"the hole's": "HSE06, DD-r²SCAN, HISS and r²SCAN"}, "the_electron's_capture_is": {"inverted": "HSE06, DD-r²SCAN, HISS and r²SCAN"}, "the_hole's_capture_is": {"inverted": "HSE06, DD-r²SCAN, HISS and r²SCAN"}, "range_of_λ_among_the_hybrids_as_percent_of_its_mean": 11}, "atoms_in_HSE06": {"orbital_that_takes_the_carrier": "By Löwdin's projections at x = 0.5 and one k-point, which can make like atoms differ, it has 32% on Si1 (mostly p), 13% on Si5 (mostly p), 12% on N1 (mostly p) and 11% on N2 (mostly p), and 2% on the half of the atoms that is furthest from the defect.", "bonds_and_near_distances_that_change_most_Å_from_0_to_-1": ["N3–Si5 2.035 → 2.647", "Si5–Si1 2.371 → 2.133", "N3–Si6 1.818 → 1.747", "N3–Si7 1.825 → 1.753", "Si8–N3 1.823 → 1.752", "Si2–O1 1.867 → 1.800"], "columns": "atom | place at x = 0, in Å from the defect's middle | move to x = 1, in Å | moments at x = 0 and 1, in μB", "nearest_atoms": ["O1 | 0.60 -0.54 0.00 | 0.05 0.06 0.00 | 0.02 0.00", "Si1 | -0.60 0.54 0.00 | 0.09 0.14 0.00 | 0.30 0.00", "Si2 | 2.21 0.39 0.00 | 0.01 0.00 0.00 | 0.01 0.00", "Si3 | 0.13 1.74 -1.69 | 0.05 0.04 -0.01 | 0.05 0.00", "Si4 | 0.13 1.74 1.69 | 0.05 0.04 0.02 | 0.05 0.00", "Si5 | -2.83 -0.25 0.00 | 0.32 0.19 0.00 | 0.15 0.00", "N1 | -2.22 -0.89 -1.50 | -0.08 -0.02 -0.03 | 0.11 0.00", "N2 | -2.22 -0.89 1.51 | -0.08 -0.02 0.03 | 0.10 0.00", "N3 | -4.66 -1.15 0.01 | -0.23 -0.08 0.00 | 0.00 0.00", "Si6 | -5.24 0.58 0.01 | 0.02 -0.09 0.00 | 0.01 0.00", "Si7 | -4.86 -2.19 -1.48 | -0.04 -0.01 0.02 | 0.00 0.00", "Si8 | -4.86 -2.19 1.48 | -0.04 -0.01 -0.02 | 0.00 0.00"]}, "curves_in_HSE06": {"columns": "x | Q in u½Å | the cell's energy in eV above its own minimum, of Si_N–O_i(0) | of Si_N–O_i(-1). Brackets mark a point that the curve leaves out, as one charge's electrons are changing their state there or before it, and a dash one that wasn't obtained.", "points": ["-0.89 | -2.42 | 2.692 | 5.774", "-0.73 | -1.99 | 1.477 | 4.276", "-0.54 | -1.48 | 0.652 | 3.091", "-0.38 | -1.04 | 0.267 | 2.371", "0.00 | 0.00 | 0.000 | 1.268", "0.25 | 0.68 | 0.065 | 0.765", "0.50 | 1.36 | 0.228 | 0.373", "0.75 | 2.05 | 0.475 | 0.103", "1.00 | 2.73 | 0.825 | 0.000", "1.30 | 3.54 | (1.269) | 0.178", "1.54 | 4.20 | – | 0.622", "1.79 | 4.89 | – | 1.416", "2.05 | 5.59 | – | 2.612"]}, "host_crystal": {"primitive_cell_Å": ["0.0000 0.0000 -2.9061", "3.8027 -6.5865 0.0000", "-7.6055 0.0000 0.0000"], "supercell_matrix": [[0, 2, 1], [0, 1, -1], [-4, -1, 0]], "nearest_image_Å": 13.2, "means_over_directions_in_r²SCAN": {"optical_permittivity": 4.02, "static_permittivity": 7.75, "mean_longitudinal_optical_phonon_meV": 130}, "masses_of_one_band_and_valley_in_HSE06": {"electron": {"density_of_states": 0.71, "harmonic_mean": 0.47}, "hole": {"density_of_states": 1.0, "harmonic_mean": 0.96}}}, "notes_on_the_results": {"notes_with_values_in_HSE06_unless_they_name_another_method": ["This Si_N–O_i(0) lies 0.45 eV above the lowest that was found at that charge, which is no longer the defect as it's named. The level between the two charges' lowest states is at 2.14 eV from the valence band's edge."]}, "run_times": ["HSE06 relaxation and search for lower electronic states in our DFT code, 4 runs (169 atoms): 20 to 33 s each on one H100.", "HSE06 in our DFT code: both charges' relaxations, the points of both curves, and the searches for lower electronic states (169 atoms): 129 s on one H100.", "HSE06 relaxation of the perfect supercell, and band edges in the primitive cell, in our DFT code (168 atoms): 12 s on one H200.", "HSE06 electron–phonon couplings with the band edges in our DFT code (169 atoms): 152 s on one H100.", "DD-r²SCAN in our DFT code: both charges' relaxations, the points of both curves, and the searches for lower electronic states (169 atoms): 170 s on one H100.", "DD-r²SCAN relaxation of the perfect supercell, and band edges in the primitive cell, in our DFT code (168 atoms): 16 s on one H200.", "HISS in our DFT code: both charges' relaxations, the points of both curves, and the searches for lower electronic states (169 atoms): 181 s on one H100.", "HISS relaxation of the perfect supercell, and band edges in the primitive cell, in our DFT code (168 atoms): 27 s on one H200.", "r²SCAN in our DFT code: both charges' relaxations, the points of both curves, and the searches for lower electronic states (169 atoms): 646 s on 32 vCPUs (AMD EPYC 9755).", "r²SCAN relaxation of the perfect supercell, and band edges in the primitive cell, in our DFT code (168 atoms): 9 s on 32 vCPUs (AMD EPYC)."]}